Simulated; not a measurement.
{"formula": "Zr6Al7", "space_group": "R-3m", "property": "relaxed structure and formation energy", "method": {"name": "r²SCAN", "program": "dft", "known_error": "On alloys and other crystals with few anions or none in our tests, it missed measured formation enthalpies by 0.05 eV per atom and volumes by 1.5% on average. Its competing phases and elements may have used any of our builds. Put on one zero, their energies agreed within 0.13 meV per atom in nine of ten, but about one magnetic run in fifty ended in another state."}, "notes": ["A learned potential took the relaxation's first steps, and DFT finished it. No distortion of lower symmetry was looked for, except any that an order of spins or orbitals brings, so the crystal may be unstable against one.", "The hull is built from a list of measured and predicted phases of these elements, in the same method. Most of those were relaxed by a learned potential and then loosely by DFT, which in a few left the potential's cell as it was.", "In our tests the cohesive energies of 22 transition metals missed by 0.4 eV per atom on average, and a compound carries its elements' errors in proportion.", "The states at the Fermi level are averaged over about 0.1 eV.", "A label such as Zr1 counts that element's sites, in the structure's order.", "The formation energy is relative to ω-Zr (lower in r²SCAN than its usual form) and fcc Al.", "Our list of phases has no other structure of this formula, so none was compared."], "values": {"formation_energy_eV_per_atom": -0.558, "energy_above_hull_meV_per_atom": 0, "cohesive_energy_eV_per_atom": 5.12, "band_gap_eV": 0.0, "states_at_fermi_level_per_eV_per_atom": 0.5, "unenhanced_sommerfeld_coefficient_mJ_per_K2_per_mol_of_atoms": 1.18, "density_g_per_cm3": 5.01, "volume_Å3_per_atom": 18.76, "magnetic_order": "none", "dimensions_of_bonding": 3, "is_polar": false, "nearest_neighbours_Å": {"Zr–Zr": 2.63, "Al–Al": 2.65, "Zr–Al": 3.01}, "neighbours": {"Zr1": "6 Al (3 at 3.06 and 3 at 3.10 Å) and 9 Zr (3 at 3.10, 3 at 3.36 and 3 at 3.38 Å)", "Zr2": "4 Zr (1 at 3.05 and 3 at 3.27 Å) and 12 Al (3 at 3.12, 3 at 3.15 and 6 at 3.18 Å)", "Zr3": "8 Zr (1 at 2.63 and 7 at 3.05 to 3.38 Å) and 6 Al at 3.01 Å", "Al1": "6 Al at 2.72 Å and 6 Zr at 3.15 Å [icosahedron]", "Al2": "5 Al (2 at 2.65, 1 at 2.72 and 2 at 2.73 Å) and 7 Zr at 3.01 to 3.18 Å [icosahedron]"}, "lowest_mixture_of_other_formulas": [{"formula": "Zr4Al3", "space_group": "P6/mmm", "share_of_atoms": 0.538, "formation_energy_eV_per_atom": -0.512, "structure_is_from": "the Materials Project"}, {"formula": "ZrAl2", "space_group": "P6_3/mmc", "share_of_atoms": 0.462, "formation_energy_eV_per_atom": -0.607, "structure_is_from": "the Materials Project"}], "energy_above_that_mixture_meV_per_atom": -2}, "structure": {"cell": {"a": 5.375, "c": 29.244}, "sites": [["Zr", "6c", 0, 0, 0.1655], ["Zr", "6c", 0, 0, 0.3508], ["Zr", "6c", 0, 0, 0.455], ["Al", "3a", 0, 0, 0], ["Al", "18h", 0.1642, 0.8358, 0.7423]], "relaxed_in": "r²SCAN", "before_relaxation": {"source": "a guess, made by putting other elements into another crystal's structure, and relaxing or resizing it with learned potentials", "space_group": "R-3m", "cell": {"a": 5.373, "c": 29.212}, "sites": [["Zr", "6c", 0, 0, 0.1657], ["Zr", "6c", 0, 0, 0.3513], ["Zr", "6c", 0, 0, 0.4549], ["Al", "3a", 0, 0, 0], ["Al", "18h", 0.164, 0.836, 0.7417]]}}, "notes_on_the_results": {"notes": ["The relaxed crystal is itself among the listed phases, one built by analogy with a form of Hf₆Al₇.", "No lower state came from starting with parallel or opposed spins."]}, "run_times": {"relaxation_and_ground_state": ["The learned potential PET-MAD, first guess at the structure, which DFT may not use (13 atoms): 10 s on 4 vCPUs (Intel Xeon).", "r²SCAN single point, 8 runs (13 atoms): from 10 s (200 k-points, light settings) to 28 s (196 k-points, spin-polarised, light settings) on 4 vCPUs (AMD EPYC), summing to 2.4 min.", "r²SCAN single point, 3 runs (26 atoms, spin-polarised, light settings): from 15 s (98 k-points) to 24 s (100 k-points) on 16 vCPUs (AMD EPYC), summing to 57 s.", "r²SCAN relaxation (13 atoms, 196 k-points, 5 steps): 8 s on 16 vCPUs (AMD EPYC).", "r²SCAN single point with band energies (13 atoms, 242 k-points, bands at 98 k-points): 7 s on 16 vCPUs (AMD EPYC).", "Together these used 29 vCPU-minutes."]}}